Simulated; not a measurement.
{"film": "amorphous In–Zn oxide (In:Zn = 1:5)", "defect": "an oxygen vacancy", "method": "Plane-wave PAW DFT in VASP 6.6.1, with the potentials In_d, Ga_d_GW, Zn, O and H, at 450 eV, in a periodic amorphous cell of about 72 metal atoms, made self-consistent at the one k-point (¼, ¼, ¼). Each run begins with a rough one in PBEsol, which in a charged cell gives a BRMIX warning, as it starts from neutral atoms. Every run is a single point at a structure that r²SCAN relaxed in our DFT code, in a cell that a learned potential had quenched. A defect's structure is a minimum from a search about one site. It needn't be the lowest there, nor its charge the stable one. The cell has one defect for about 100 O, and a uniform background cancels any charge. Its O are matched to the perfect film's by the least movement, which also names any vacant site, and a distance from the defect is from the nearest of that site and its H. r²SCAN and LAK are meta-GGAs, and HSE06 is a screened hybrid. A shift is a core electron's binding energy, as XPS sees it, less its element's mean in the perfect cell. An initial-state shift has no hole, and is that of the depth of r²SCAN's 1s level, for the metals too. A shift with the hole comes from the cost in total energy of taking an electron from one atom's O 1s, In 3d, Ga 2p or Zn 2p shell and out of the cell, while the valence electrons relax, without spin, and the atoms and the other core electrons are held. That cost less the 1s level's depth is set against its mean over eight O, or two atoms of that metal, drawn at random from the perfect cell, and the difference is added to the initial-state shift. A defect's cell is aligned with the perfect one on the levels of the half of the atoms that lie furthest from the defect. The atoms described are any hydroxyl's O, the nearest metal to any H on metal and, where electrons are trapped, the nearby metal or pair of metals whose spheres gain most s electrons in r²SCAN. Beside an H, those must also match the metals that hold the electrons in our DFT code. If that leaves no O or no metal, the most changed one is added, which is that within 4 Å whose 1s level the defect moves most, up or down. In, Ga and Zn count as bonded to O within 2.65, 2.35 and 2.5 Å, and to H within 2.45, 2.2 and 2.25, and H to O within 1.3.", "film's_making": "The film is modelled by 6 cubic, periodic and stoichiometric cells of 150 atoms, with no surface and no hydrogen of their own. A learned potential cooled each from a melt, at 30 K/ps from 1,900 to 700 K, at no pressure. Most compositions were cooled more slowly, but those like this one then tend to crystallise. 2 more of this film's cells were dropped for beginning to crystallise. r²SCAN relaxed the cells to zero pressure, though a cube keeps a shear stress of about 1 GPa, and aged them: it put a vacancy (neutral, and +2) or a proton at each O, or a hydride beside each metal atom, relaxed, undid that and relaxed again, and kept any form that was over 0.04 eV lower with no O–O or metal–metal bond. A wider search can still find lower ones. A sputtered or ALD film isn't made so, and its structure may differ.", "known_errors": "An initial-state shift can have the wrong sign beside a defect: in our first 450 or so defects, r²SCAN's hole added 0.4 to 1.0 eV at a hydroxyl, and took 0.3 to 1.0 eV from a metal with trapped electrons, 0.2 ± 0.1 from a hydride's metal and 0.1 ± 0.2 from an O beside a vacancy. Beside a charged defect that was alone, with no free carriers, the shifts would be roughly 0.2 eV higher for each positive charge and lower for each negative one, which can be 100% of them, and that isn't added. The few drawn atoms leave the zero of the shifts with a hole unsure by about 0.04 eV, or 8% of a shift of 0.5 eV. In five defects' cells, a cutoff of 600 eV or four k-points moved r²SCAN's shifts by at most 0.01 eV, or 2% of their mean size. Between gases, such shifts were within about 5% of those of PySCF with all electrons, though each metal had only two or three gases. No larger cell was tried, and no second code has repeated a film.", "lab_check": "Against hydroxyls' measured O 1s shifts in eight crystalline hydroxides and oxyhydroxides, r²SCAN's were 14% (0.16 eV) off on average, mostly too small, which passes our bar of 25%. LAK's and HSE06's were 12% off. In amorphous InGaZnO₄, ZnGa₂O₄ and ZnAl₂O₄, seven separations of O 1s from a metal's line, less the same in that metal's own oxide, were 92% (0.23 eV) off in r²SCAN, which misses that bar, though the sources themselves scatter by 0.1 to 0.3 eV. The shifts of metal–metal bonds in GaSe and InSe had the right sign and were 33% too small, but are too few for a test. No shift at a vacancy or a hydride was checked.", "series": "XPS shifts: oxygen vacancies in amorphous In–Zn oxide (In:Zn = 1:5)", "cell": {"name": "cell 1, site 131", "atoms_with_no_defect": "In12 Zn60 O78", "side_Å": 12.31, "film's_density_g/cm³": 5.92}, "charge": "+2", "metals_about_the_vacant_site_in_the_perfect_film": "Zn4", "atoms_within_4_Å_of_the_defect_or_described_below,_by_their_numbers_in_this_cell,_xyz_in_Å": "the vacant site: 0.00 0.00 0.00; Zn 47: 1.62 -0.90 0.05; O 84: 1.74 0.45 -1.21; Zn 61: -1.05 1.50 -1.31; Zn 33: 0.45 1.69 1.56; O 83: 0.54 -2.04 1.12; O 146: -1.20 1.97 0.67; Zn 32: -0.80 -1.18 2.18; O 120: 0.14 0.42 2.98; Zn 56: -2.80 0.93 0.85; O 97: 2.70 0.31 1.50; O 93: -2.61 -0.87 1.63; O 73: -2.91 1.01 -1.10; Zn 68: 1.30 -0.02 -3.00; O 113: -0.50 0.84 -3.13; O 141: 1.54 2.92 0.59; Zn 58: -0.26 -3.55 0.12; In 4: 3.12 1.77 -0.22; O 106: -0.67 3.35 -1.82; O 128: 0.23 -3.48 -1.69; O 82: 3.23 -2.19 0.12; Zn 35: -0.74 -2.45 -2.97", "about_this_form": ["The perfect film here is a lower form of the cell, to which the search for this defect led, though the drawn atoms are the first form's."], "atoms": [{"line": "O 1s of atom 146", "is": "the most changed O within 4 Å", "neighbours_(and_how_many_O_each_metal_has)": "Zn at 1.90 Å (3 O), Zn at 1.92 Å (4 O), Zn at 2.01 Å (4 O), Zn at 2.04 Å (4 O)", "from_the_defect_Å": 2.4, "in_the_perfect_film": "Zn at 1.87 Å (4 O), Zn at 1.89 Å (4 O), Zn at 1.89 Å (4 O)", "moved_from_there_Å": 0.82, "initial-state_shift_in_r²SCAN_eV": -0.04, "of_which_the_change_from_the_perfect_film_eV": 0.85, "shift_with_the_hole_eV": {"r²SCAN": -0.03, "LAK": -0.05, "HSE06": -0.05}}, {"line": "Zn 2p of atom 33", "is": "the most changed metal within 4 Å", "neighbours": "O at 1.90, 1.91 and 1.93 Å; nearest metal Zn at 3.09 Å", "from_the_defect_Å": 2.34, "in_the_perfect_film": "O at 1.89, 1.93, 2.02 and 2.09 Å; nearest metal Zn at 2.75 Å", "moved_from_there_Å": 0.29, "initial-state_shift_in_r²SCAN_eV": 0.72, "of_which_the_change_from_the_perfect_film_eV": 0.94, "shift_with_the_hole_eV": {"r²SCAN": 0.6, "LAK": 0.64, "HSE06": 0.64}}], "other_atoms_within_4_Å": {"columns": "the atom (and its neighbours), its distance from the defect in Å, its initial-state shift in r²SCAN, and the change in that from the perfect film, in eV", "rows": ["Zn 47 (4 O) 1.86 0.29 0.11", "O 84 (InZn2, was InZn3) 2.16 -0.17 0.28", "Zn 61 (4 O) 2.25 -0.19 0.13", "O 83 (InZn3) 2.39 0.25 0.31", "Zn 32 (4 O) 2.60 0.13 0.23", "O 120 (In2Zn2) 3.01 0.59 0.48", "Zn 56 (4 O) 3.07 -0.08 0.35", "O 97 (In2Zn2) 3.11 -0.01 0.11", "O 93 (Zn4) 3.20 0.17 0.38", "O 73 (Zn4) 3.27 -0.28 -0.09", "Zn 68 (4 O) 3.27 -0.47 -0.11", "O 113 (Zn4) 3.27 0.03 -0.05", "O 141 (InZn3) 3.35 0.14 0.05", "Zn 58 (4 O) 3.56 -0.29 -0.14", "In 4 (6 O) 3.60 -0.25 0.07", "O 106 (InZn3) 3.87 -0.42 -0.23", "O 128 (Zn3) 3.88 -0.70 -0.22", "O 82 (InZn3) 3.90 0.36 -0.20", "Zn 35 (4 O) 3.92 -0.32 -0.11"]}, "initial-state_shifts_in_r²SCAN_of_the_cell's_77_O": {"mean_change_from_the_perfect_film_of_the_12_within_4_Å_eV": 0.14, "greatest_eV": {"here": 0.67, "at_the_same_sites_in_the_perfect_film": 0.59}, "number_over_+0.8_eV": {"here": 0, "at_the_same_sites_in_the_perfect_film": 0}}, "rough_addition_to_the_shifts_beside_the_defect_if_it_were_alone,_with_no_background_or_free_carriers,_as_a_point_charge_in_the_film's_calculated_static_permittivity_eV": 0.45, "mean_seconds_for_one_hole_on_16_vCPUs,_with_the_last_two_starting_from_r²SCAN's_orbitals": {"the start in PBEsol": 120, "r²SCAN": 211, "LAK": 390, "HSE06": 1555}, "run_times": ["r²SCAN ground state, with core levels and field gradients, in VASP, 2 runs (149 to 150 atoms): 296 to 401 s each on 16 vCPUs (AMD EPYC, Intel Xeon).", "single points with a core hole in r²SCAN, then LAK, then HSE06, in VASP, 2 runs (149 atoms): 1,712 to 2,843 s each on 16 vCPUs (Intel Xeon).", "LAK ground state, with core levels and field gradients, in VASP (149 atoms): 387 s on 16 vCPUs (Intel Xeon).", "HSE06 ground state, with core levels and field gradients, in VASP (149 atoms): 2,008 s on 16 vCPUs (AMD EPYC)."]}